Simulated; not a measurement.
{"formula": "LaNiO3", "space_group": "Pm-3m", "property": "band gap", "method": {"name": "HSE06, without phonons or spin–orbit coupling", "program": "dft", "known_error": "In our tests HSE06 and r²SCAN disagreed on which magnets are half-metals, as on Co₂MnSi and Co₂FeSi, and we have no test of one spin's gap against measurement."}, "notes": ["HSE06 exaggerates a metal's splitting of the spins, and can make a half-metal of one that really has no such gap, or no moments.", "The calculation keeps the crystal's symmetry, so it could miss a gap that needs orbitals or charges to order, or atoms to pair.", "The remaining notes are on the crystal's structure and ground state.", "r²SCAN+U can choose the wrong magnetic order, or give one to a crystal that really has none."], "caution": "The crystal's structure or ground state is in some doubt; see the notes after the results.", "values": {"band_gap_eV": 0.0, "gap_of_one_spin_eV": 3.64, "sizes_of_the_largest_moments_within_atomic_spheres_μB": {"Ni": 1.18}}, "measured": ["Measured on LaNiO3 (phase not stated): band gap 0 eV (metallic, no gap).", "Measured on LaNiO3 (R-3c): band gap 0 eV (a metal, no gap)."], "structure": {"cell": {"a": 3.83}, "sites": [["La", "1a", 0, 0, 0], ["Ni", "1b", 0.5, 0.5, 0.5], ["O", "3c", 0, 0.5, 0.5]], "relaxed_in": "r²SCAN+U (U = 2.4 eV on Ni)", "starting_structure": "a calculated one from the Open Quantum Materials Database"}, "ground_state": {"method": "r²SCAN+U", "program": "dft", "energy_above_hull_meV_per_atom": 21, "band_gap_eV": 0.0, "magnetic_order": "ferromagnetic"}, "notes_on_the_results": {"notes": ["It is a half-metal in HSE06: the minority spin has a gap of 3.64 eV, with the Fermi level about 1.7 eV above the gap's lower edge.", "In r²SCAN+U it is a half-metal too.", "The remaining notes are on the crystal's structure and ground state.", "The crystal lies 21 meV per atom above another structure of this formula, a measured one (COD 1000308) in space group R-3c.", "The Ni ions lie on a symmetry axis and, by a rough count from the net moment, may have their d level partly filled, and no run started from a Jahn–Teller distortion that alternates from ion to ion. So r²SCAN+U could have missed a gap that needs such a distortion, or an order of the orbitals or charges.", "The crystal comes out as a metal with its U, which suits insulators: a U favours moments, and an order of charges or orbitals that would open a gap can be missed."]}, "run_times": {"this_property": ["HSE06 single point with band energies, with its SCF unconverged, 2 runs (5 atoms, 256 k-points, bands at 4 k-points, spin-polarised): 12 to 30 s each on 16 vCPUs (AMD EPYC).", "PBEsol+U single point, 6 runs (5 atoms, 54 k-points, spin-polarised): 5 to 9 s each on 4 vCPUs (AMD EPYC), summing to 40 s.", "PBEsol+U search for the lowest filling of the orbitals (5 atoms, 54 k-points, spin-polarised, light settings): 13 s on 4 vCPUs (AMD EPYC).", "HSE06 single point with band energies (5 atoms, 256 k-points, bands at 4 k-points, spin-polarised): 37 s on 16 vCPUs (Intel Xeon).", "Together these used 25 vCPU-minutes."]}}